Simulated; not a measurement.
{"material": "HfOs on Si(111)", "family": "metallic compounds on silicon and germanium", "design": {"semiconductor": "Si", "face": "(111)", "contact": "HfOs"}, "name": "HfOs on Si(111)", "semiconductor": "Si", "semiconductor_face": "(111)", "contact": "HfOs", "contact_structure": "relaxed from COD 1523505", "contact_space_group": "Pm-3m", "spin": "none, so any magnetic order is left out", "terminating_element": null, "segregated_element": null, "method": "Periodic cells of alternating semiconductor and contact, each with two interfaces and its own orientation of the contact, which takes the strain. The learned potential PET-MAD chose each cell's endings and arrangement. Our DFT code then relaxed all but the semiconductor's middle in r²SCAN (PAW, 480 eV). A barrier joins r²SCAN's Fermi level to the bulk's HSE06 band edges through the electrostatic potential in that middle, with spin–orbit coupling in the valence edge. It and the interface energy are means of the cell's two interfaces. The interface energy is against the bulk semiconductor and the strained contact, whose strain energy is the learned potential's, at the chemical potentials given, which are in the middle of any range that is left free, and against the pure element for any added atoms. That with no reservoir has each cell at the potentials that favour it least, of those that the two crystals allow. A relaxation has settled once its forces are under 0.12 eV/Å and the next step promises under 0.03 eV, or once they are under 0.35 eV/Å and two steps have gained under 0.03 eV.", "check_against_measurements": {"summary": "This method failed its comparison with measurements on such contacts. Against published barriers of 12 compound contacts on Si and Ge, half of them sputtered nitrides and most with one reading, it was 0.30 eV off (root mean square). The difference between two contacts was 0.36 eV off, which is worse than the 0.26 eV of predicting none, and had the right sign in only 7 of 18 pairs that differ by 0.2 eV or more. Three of the nitrides, including the worst miss, had an amorphous layer at the interface, which the calculation lacks, but it fails without them too. SiGe and interface energies are unchecked. So these values are this method's, and aren't known to be a real contact's.", "properties": {}}, "notes": ["every interface is clean and at 0 K; the search lets the outer 3 to 4 Å of each crystal mix, which for a reactive metal can take up most or all of the contact, as that may be only 11 Å thick", "the search is short and can miss the lowest arrangement, and the barriers have no image lowering or band bending", "the k-mesh is shifted to leave out the zone's centre, so states at a band's very edge aren't sampled; a negative barrier means that the Fermi level lies in the band, and its size is rough", "VASP supplied the band edges' small steps from the k-mesh to the true extrema, and the spin–orbit shift"], "caution": "Some of these results are doubtful; see the notes after them.", "electron_barrier_eV": 0.35, "hole_barrier_eV": 0.77, "hse06_band_gap_eV": 1.12, "interface_energy_J_per_m2": 0.99, "interface_energy_with_no_reservoir_J_per_m2": 1.35, "values_are": "means over the cells", "cells_without_a_result": 0, "barrier_standard_error_eV": 0.07, "barrier_standard_error_is": "from the 0.14 eV by which such a contact's cells usually scatter", "chemical_potentials_against_the_elements_eV": {"Si": 0.0, "Hf": -0.77, "Os": -0.77}, "cells": [{"contact_face": "(110)", "contact_strains_percent": [2.7, -2.2], "area_angstrom2": 89.7, "formula": "Hf36Os34Si114", "electron_barrier_eV": 0.54, "hole_barrier_eV": 0.58, "interface_energy_J_per_m2": 0.82, "k_mesh": [4, 2, 1], "largest_force_eV_per_angstrom": 0.068, "relaxation_settled": true, "thickest_mixed_layer_angstrom": 0.4, "contact_atoms": 70, "contact_atoms_over_3.6_angstrom_from_the_semiconductors": 40, "structure_from_the_learned_potential": {"lattice_angstrom": [[0.0, 6.662, 0.0], [-13.463, -3.331, 0.0], [-2.143, 2.502, 38.853]], "species": ["Hf", "Hf", "Hf", "Hf", "Hf", "Hf", "Os", "Os", "Os", "Os", "Os", "Os", "Si", "Os", "Os", "Os", "Os", "Os", "Hf", "Hf", "Hf", "Hf", "Hf", "Hf", "Si", "Si", "Si", "Si", "Si", "Si", "Si", "Si", "Si", "Si", "Si", "Si", "Si", "Si", "Si", "Si", "Si", "Si", "Si", "Si", "Si", "Si", "Si", "Si", "Si", "Si", "Si", "Si", "Si", "Si", "Si", "Si", "Si", "Si", "Si", "Si", "Si", "Si", "Si", "Si", "Si", "Si", "Si", "Si", "Si", "Si", "Si", "Si", "Si", "Si", "Si", "Si", "Si", "Si", "Si", "Si", "Si", "Si", "Si", "Si", "Si", "Si", "Si", "Si", "Si", "Si", "Si", "Si", "Si", "Si", "Si", "Si", "Si", "Si", "Si", "Si", "Si", "Si", "Si", "Si", "Si", "Si", "Si", "Si", "Si", "Si", "Si", "Si", "Si", "Si", "Si", "Si", "Si", "Si", "Si", "Si", "Si", "Si", "Si", "Si", "Si", "Si", "Si", "Si", "Si", "Si", "Si", "Si", "Si", "Si", "Si", "Si", "Hf", "Hf", "Hf", "Hf", "Hf", "Hf", "Os", "Os", "Os", "Os", "Os", "Si", "Os", "Os", "Os", "Os", "Os", "Hf", "Os", "Hf", "Hf", "Hf", "Hf", "Hf", "Hf", "Hf", "Hf", "Hf", "Hf", "Hf", "Os", "Os", "Os", "Os", "Os", "Os", "Hf", "Hf", "Hf", "Hf", "Hf", "Hf", "Os", "Os", "Os", "Os", "Os", "Os"], "cartesian_positions_angstrom": [[-11.904, -2.95, -16.063], [-11.912, 0.45, -16.063], [-7.426, 0.406, -15.938], [-7.432, 3.778, -15.917], [-2.918, 0.43, -15.959], [-2.929, 3.769, -15.956], [-9.666, 2.085, -15.988], [-5.187, 2.094, -15.942], [-9.722, -1.246, -15.887], [-0.679, 5.421, -15.983], [-5.177, -1.236, -15.901], [-0.622, 2.088, -15.894], [-11.914, -1.27, -13.948], [-7.449, 2.076, -13.823], [-2.922, 2.109, -13.812], [-11.926, 2.1, -13.896], [-7.441, -1.224, -13.67], [-2.893, 5.435, -13.796], [-9.704, 0.459, -13.613], [-5.145, 0.436, -13.569], [-9.666, 3.676, -13.518], [-0.688, 0.395, -13.536], [-5.187, 3.722, -13.54], [-0.703, 3.771, -13.566], [-7.652, 2.171, -11.479], [-11.566, 2.172, -11.539], [-9.415, -1.188, -11.371], [0.106, 2.169, -11.391], [-3.719, 2.144, -11.512], [-2.05, 5.454, -11.491], [-5.994, -1.205, -11.434], [-0.037, 6.581, -10.639], [-7.683, 0.039, -10.458], [-11.411, -0.035, -10.644], [-9.605, 3.251, -10.59], [-5.717, 3.254, -10.609], [-1.851, 3.259, -10.585], [-3.962, -0.082, -10.697], [-0.028, 0.009, -8.269], [-7.688, 0.018, -8.144], [-11.501, 0.003, -8.277], [-9.621, 3.341, -8.242], [-5.729, 3.341, -8.251], [-1.894, 3.338, -8.23], [-3.888, 0.001, -8.3], [-9.621, 1.125, -7.442], [-11.553, -2.21, -7.477], [-13.432, 1.115, -7.475], [-7.676, 4.437, -7.463], [-3.822, 4.46, -7.465], [-1.954, 1.107, -7.48], [-5.757, 1.128, -7.445], [-7.693, 4.442, -5.104], [-3.846, 4.442, -5.104], [-5.77, 1.11, -5.104], [0.0, 4.442, -5.104], [-1.923, 1.11, -5.104], [-9.616, 1.11, -5.104], [-11.539, -2.221, -5.104], [-5.77, -1.11, -4.318], [-1.923, 5.552, -4.318], [-3.846, 2.221, -4.318], [-11.539, 2.221, -4.318], [0.0, 2.221, -4.318], [-7.693, 2.221, -4.318], [-9.616, -1.11, -4.318], [-5.77, -1.11, -1.963], [-1.923, 5.552, -1.963], [-3.846, 2.221, -1.963], [-11.539, 2.221, -1.963], [0.0, 2.221, -1.963], [-7.693, 2.221, -1.963], [-9.616, -1.11, -1.963], [-3.846, 0.0, -1.178], [0.0, 6.662, -1.178], [-1.923, 3.331, -1.178], [-9.616, 3.331, -1.178], [-11.539, 0.0, -1.178], [-5.77, 3.331, -1.178], [-7.693, 0.0, -1.178], [-3.846, 0.0, 1.178], [0.0, 6.662, 1.178], [-1.923, 3.331, 1.178], [-9.616, 3.331, 1.178], [-11.539, 0.0, 1.178], [-5.77, 3.331, 1.178], [-7.693, 0.0, 1.178], [-1.923, 1.11, 1.963], [-11.539, -2.221, 1.963], [0.0, 4.442, 1.963], [-7.693, 4.442, 1.963], [-9.616, 1.11, 1.963], [-3.846, 4.442, 1.963], [-5.77, 1.11, 1.963], [-1.923, 1.11, 4.318], [-11.539, -2.221, 4.318], [0.0, 4.442, 4.318], [-7.693, 4.442, 4.318], [-9.616, 1.11, 4.318], [-3.846, 4.442, 4.318], [-5.77, 1.11, 4.318], [0.0, 2.221, 5.104], [-9.616, -1.11, 5.104], [-11.539, 2.221, 5.104], [-5.77, -1.11, 5.104], [-7.693, 2.221, 5.104], [-1.923, 5.552, 5.104], [-3.846, 2.221, 5.104], [-9.61, -1.124, 7.44], [-0.013, 2.201, 7.445], [-5.796, -1.119, 7.474], [-11.554, 2.222, 7.464], [-1.945, 5.531, 7.466], [-7.678, 2.207, 7.479], [-3.813, 2.224, 7.481], [-11.543, -0.021, 8.143], [-3.874, -0.007, 8.228], [-9.61, 3.322, 8.242], [-7.727, -0.007, 8.28], [-5.74, 3.32, 8.27], [-0.037, 6.651, 8.25], [-1.88, 3.33, 8.303], [-11.546, -0.04, 10.457], [-3.916, 0.072, 10.582], [-9.63, 3.411, 10.591], [-7.823, 0.039, 10.646], [-5.73, 3.411, 10.64], [-0.051, 0.076, 10.607], [-1.806, 3.412, 10.702], [-9.824, 1.19, 11.379], [-5.874, 1.161, 11.39], [-13.237, 1.201, 11.439], [-11.584, -2.169, 11.48], [-3.716, 4.541, 11.494], [-2.051, 1.186, 11.512], [-7.664, 4.49, 11.542], [-9.561, 3.0, 13.517], [-5.081, 2.945, 13.539], [-0.576, 6.284, 13.537], [-5.062, -0.431, 13.566], [-0.617, 2.904, 13.576], [-9.523, -0.45, 13.615], [-11.784, 1.235, 13.67], [-2.843, 1.234, 13.814], [-2.874, 4.568, 13.795], [-11.781, -2.065, 13.824], [-7.301, 4.571, 13.896], [-7.314, 1.269, 13.953], [-5.145, 1.252, 15.894], [-9.503, 1.254, 15.886], [-0.588, 4.575, 15.9], [-0.578, 1.246, 15.944], [-5.086, 4.579, 15.984], [-11.794, 2.895, 15.916], [-9.562, -2.077, 15.988], [-11.8, -0.395, 15.94], [-2.848, 2.912, 15.96], [-2.835, -0.427, 15.955], [-7.324, 2.958, 16.066], [-7.315, -0.444, 16.067], [-5.071, -0.414, 18.293], [-9.575, -0.415, 18.295], [-0.582, 2.916, 18.244], [-5.072, 2.923, 18.293], [-9.577, 2.927, 18.289], [-0.58, 6.25, 18.237], [-2.821, 4.582, 18.273], [-7.317, 4.586, 18.327], [-11.808, -2.08, 18.274], [-2.851, 1.25, 18.258], [-7.332, 1.255, 18.305], [-11.794, 1.253, 18.25], [-7.33, -0.407, 20.616], [-11.795, -0.415, 20.566], [-2.836, 2.919, 20.561], [-7.326, 2.926, 20.612], [-11.797, 2.926, 20.56], [-2.838, -0.405, 20.561], [-5.058, 4.59, 20.596], [-9.564, -2.074, 20.582], [-0.593, 1.253, 20.529], [-5.089, 1.258, 20.581], [-9.579, 1.256, 20.605], [-0.578, 4.585, 20.551]]}, "structure_relaxed_in_r2scan": {"lattice_angstrom": [[0.0, 6.662, 0.0], [-13.463, -3.331, 0.0], [-2.275, 2.567, 38.878]], "species": ["Hf", "Hf", "Hf", "Hf", "Hf", "Hf", "Os", "Os", "Os", "Os", "Os", "Os", "Si", "Os", "Os", "Os", "Os", "Os", "Hf", "Hf", "Hf", "Hf", "Hf", "Hf", "Si", "Si", "Si", "Si", "Si", "Si", "Si", "Si", "Si", "Si", "Si", "Si", "Si", "Si", "Si", "Si", "Si", "Si", "Si", "Si", "Si", "Si", "Si", "Si", "Si", "Si", "Si", "Si", "Si", "Si", "Si", "Si", "Si", "Si", "Si", "Si", "Si", "Si", "Si", "Si", "Si", "Si", "Si", "Si", "Si", "Si", "Si", "Si", "Si", "Si", "Si", "Si", "Si", "Si", "Si", "Si", "Si", "Si", "Si", "Si", "Si", "Si", "Si", "Si", "Si", "Si", "Si", "Si", "Si", "Si", "Si", "Si", "Si", "Si", "Si", "Si", "Si", "Si", "Si", "Si", "Si", "Si", "Si", "Si", "Si", "Si", "Si", "Si", "Si", "Si", "Si", "Si", "Si", "Si", "Si", "Si", "Si", "Si", "Si", "Si", "Si", "Si", "Si", "Si", "Si", "Si", "Si", "Si", "Si", "Si", "Si", "Si", "Hf", "Hf", "Hf", "Hf", "Hf", "Hf", "Os", "Os", "Os", "Os", "Os", "Si", "Os", "Os", "Os", "Os", "Os", "Hf", "Os", "Hf", "Hf", "Hf", "Hf", "Hf", "Hf", "Hf", "Hf", "Hf", "Hf", "Hf", "Os", "Os", "Os", "Os", "Os", "Os", "Hf", "Hf", "Hf", "Hf", "Hf", "Hf", "Os", "Os", "Os", "Os", "Os", "Os"], "cartesian_positions_angstrom": [[-11.817, -2.998, -16.056], [-11.825, 0.399, -16.09], [-7.324, 0.356, -15.985], [-7.34, 3.726, -15.948], [-2.829, 0.38, -15.98], [-2.848, 3.705, -15.982], [-9.572, 2.038, -16.025], [-5.097, 2.046, -15.995], [-9.628, -1.294, -15.928], [-0.594, 5.367, -16.021], [-5.075, -1.286, -15.978], [-0.545, 2.037, -15.933], [-11.782, -1.27, -13.937], [-7.34, 2.034, -13.858], [-2.829, 2.056, -13.829], [-11.82, 2.016, -13.921], [-7.319, -1.251, -13.768], [-2.831, 5.386, -13.848], [-9.568, 0.42, -13.658], [-5.047, 0.389, -13.61], [-9.582, 3.649, -13.515], [-0.578, 0.339, -13.551], [-5.105, 3.693, -13.573], [-0.627, 3.733, -13.611], [-7.661, 2.158, -11.508], [-11.615, 2.17, -11.548], [-9.613, -1.162, -11.357], [0.011, 2.164, -11.386], [-3.723, 2.139, -11.523], [-2.117, 5.47, -11.526], [-6.031, -1.193, -11.485], [-0.09, 6.573, -10.631], [-7.779, 0.006, -10.5], [-11.544, -0.019, -10.594], [-9.646, 3.247, -10.607], [-5.745, 3.253, -10.629], [-1.901, 3.293, -10.56], [-4.006, -0.073, -10.657], [-0.054, 0.018, -8.261], [-7.72, 0.028, -8.173], [-11.55, 0.013, -8.243], [-9.634, 3.349, -8.246], [-5.751, 3.356, -8.261], [-1.924, 3.362, -8.214], [-3.918, 0.023, -8.276], [-9.644, 1.127, -7.444], [-11.571, -2.211, -7.477], [-13.465, 1.128, -7.456], [-7.694, 4.448, -7.468], [-3.852, 4.472, -7.458], [-1.975, 1.124, -7.475], [-5.794, 1.142, -7.446], [-7.693, 4.442, -5.104], [-3.846, 4.442, -5.104], [-5.77, 1.11, -5.104], [0.0, 4.442, -5.104], [-1.923, 1.11, -5.104], [-9.616, 1.11, -5.104], [-11.539, -2.221, -5.104], [-5.77, -1.11, -4.318], [-1.923, 5.552, -4.318], [-3.846, 2.221, -4.318], [-11.539, 2.221, -4.318], [0.0, 2.221, -4.318], [-7.693, 2.221, -4.318], [-9.616, -1.11, -4.318], [-5.77, -1.11, -1.963], [-1.923, 5.552, -1.963], [-3.846, 2.221, -1.963], [-11.539, 2.221, -1.963], [0.0, 2.221, -1.963], [-7.693, 2.221, -1.963], [-9.616, -1.11, -1.963], [-3.846, 0.0, -1.178], [0.0, 6.662, -1.178], [-1.923, 3.331, -1.178], [-9.616, 3.331, -1.178], [-11.539, 0.0, -1.178], [-5.77, 3.331, -1.178], [-7.693, 0.0, -1.178], [-3.846, 0.0, 1.178], [0.0, 6.662, 1.178], [-1.923, 3.331, 1.178], [-9.616, 3.331, 1.178], [-11.539, 0.0, 1.178], [-5.77, 3.331, 1.178], [-7.693, 0.0, 1.178], [-1.923, 1.11, 1.963], [-11.539, -2.221, 1.963], [0.0, 4.442, 1.963], [-7.693, 4.442, 1.963], [-9.616, 1.11, 1.963], [-3.846, 4.442, 1.963], [-5.77, 1.11, 1.963], [-1.923, 1.11, 4.318], [-11.539, -2.221, 4.318], [0.0, 4.442, 4.318], [-7.693, 4.442, 4.318], [-9.616, 1.11, 4.318], [-3.846, 4.442, 4.318], [-5.77, 1.11, 4.318], [0.0, 2.221, 5.104], [-9.616, -1.11, 5.104], [-11.539, 2.221, 5.104], [-5.77, -1.11, 5.104], [-7.693, 2.221, 5.104], [-1.923, 5.552, 5.104], [-3.846, 2.221, 5.104], [-9.584, -1.13, 7.444], [0.025, 2.187, 7.444], [-5.766, -1.13, 7.458], [-11.534, 2.212, 7.467], [-1.915, 5.519, 7.458], [-7.656, 2.209, 7.477], [-3.791, 2.204, 7.475], [-11.51, -0.03, 8.168], [-3.844, -0.034, 8.216], [-9.592, 3.31, 8.245], [-7.681, -0.015, 8.247], [-5.711, 3.309, 8.262], [-0.014, 6.635, 8.258], [-1.849, 3.306, 8.276], [-11.453, -0.016, 10.493], [-3.862, 0.037, 10.563], [-9.579, 3.409, 10.606], [-7.692, 0.017, 10.601], [-5.672, 3.414, 10.634], [-0.015, 0.072, 10.625], [-1.754, 3.398, 10.658], [-9.631, 1.158, 11.361], [-5.78, 1.16, 11.393], [-13.193, 1.187, 11.479], [-11.56, -2.165, 11.504], [-3.641, 4.519, 11.524], [-2.033, 1.185, 11.523], [-7.607, 4.488, 11.548], [-9.611, 3.005, 13.515], [-5.149, 2.98, 13.553], [-0.624, 6.294, 13.569], [-5.101, -0.411, 13.608], [-0.681, 2.932, 13.61], [-9.618, -0.431, 13.658], [-11.869, 1.24, 13.758], [-2.9, 1.266, 13.83], [-2.898, 4.597, 13.844], [-11.85, -2.042, 13.857], [-7.369, 4.633, 13.919], [-7.41, 1.262, 13.933], [-5.18, 1.281, 15.932], [-9.56, 1.282, 15.927], [-0.649, 4.605, 15.973], [-0.629, 1.272, 15.994], [-5.131, 4.613, 16.018], [-11.848, 2.923, 15.943], [-9.616, -2.05, 16.023], [-11.863, -0.367, 15.981], [-2.896, 2.94, 15.98], [-2.878, -0.387, 15.979], [-7.37, 2.985, 16.055], [-7.362, -0.412, 16.087], [-5.112, -0.39, 18.3], [-9.621, -0.392, 18.3], [-0.634, 2.943, 18.262], [-5.116, 2.945, 18.296], [-9.62, 2.947, 18.292], [-0.626, 6.268, 18.259], [-2.874, 4.607, 18.296], [-7.362, 4.608, 18.338], [-11.854, -2.054, 18.296], [-2.888, 1.276, 18.287], [-7.371, 1.283, 18.32], [-11.844, 1.276, 18.278], [-7.37, -0.385, 20.617], [-11.839, -0.395, 20.584], [-2.88, 2.938, 20.58], [-7.361, 2.94, 20.614], [-11.837, 2.944, 20.576], [-2.884, -0.389, 20.575], [-5.107, 4.608, 20.589], [-9.604, -2.056, 20.58], [-0.634, 1.275, 20.538], [-5.121, 1.277, 20.58], [-9.614, 1.277, 20.597], [-0.625, 4.601, 20.556]]}}, {"contact_face": "(110)", "contact_strains_percent": [4.8, 2.7], "area_angstrom2": 64.1, "formula": "Hf28Os24Si69", "electron_barrier_eV": 0.26, "hole_barrier_eV": 0.86, "interface_energy_J_per_m2": 1.05, "rough_electron_barriers_at_the_semiconductors_upper_and_lower_faces_from_the_field_in_its_middle_eV": [0.31, 0.2], "depth_of_the_deepest_atom_whose_bonding_differs_from_the_bulks_angstrom": 4.0, "k_mesh": [4, 4, 1], "largest_force_eV_per_angstrom": 0.03, "relaxation_settled": true, "thickest_mixed_layer_angstrom": 0.7, "contact_atoms": 52, "contact_atoms_over_3.6_angstrom_from_the_semiconductors": 32, "structure_from_the_learned_potential": {"lattice_angstrom": [[0.0, 6.662, 0.0], [-9.616, -3.331, 0.0], [3.324, 3.819, 35.994]], "species": ["Hf", "Hf", "Hf", "Hf", "Os", "Os", "Os", "Os", "Hf", "Hf", "Os", "Os", "Os", "Os", "Hf", "Hf", "Si", "Si", "Si", "Si", "Si", "Hf", "Hf", "Si", "Si", "Si", "Si", "Si", "Si", "Si", "Si", "Si", "Si", "Si", "Si", "Si", "Si", "Si", "Si", "Si", "Si", "Si", "Si", "Si", "Si", "Si", "Si", "Si", "Si", "Si", "Si", "Si", "Si", "Si", "Si", "Si", "Si", "Si", "Si", "Si", "Si", "Si", "Si", "Si", "Si", "Si", "Si", "Si", "Si", "Si", "Si", "Si", "Si", "Si", "Si", "Si", "Si", "Si", "Si", "Si", "Si", "Si", "Si", "Hf", "Hf", "Si", "Si", "Si", "Si", "Hf", "Hf", "Os", "Os", "Os", "Os", "Hf", "Hf", "Os", "Os", "Os", "Os", "Hf", "Hf", "Hf", "Hf", "Hf", "Hf", "Hf", "Hf", "Os", "Os", "Os", "Os", "Hf", "Hf", "Hf", "Hf", "Os", "Os", "Os", "Os"], "cartesian_positions_angstrom": [[-3.302, 2.998, -14.746], [-8.187, 3.013, -14.742], [-8.172, -0.324, -14.743], [-3.299, -0.338, -14.736], [-5.736, 1.326, -14.726], [-5.75, -1.991, -14.724], [-0.929, 1.333, -14.613], [-0.931, 4.668, -14.584], [-5.779, 3.003, -12.602], [-5.74, -0.336, -12.552], [-3.41, 4.622, -12.485], [-3.341, 1.326, -12.456], [-8.101, 1.379, -12.44], [-8.142, -2.0, -12.437], [-0.899, 3.004, -12.33], [-0.899, -0.326, -12.275], [-7.915, -0.296, -10.716], [-3.561, -0.26, -10.692], [-3.637, 2.92, -10.714], [-8.055, 3.031, -10.586], [-1.902, 4.67, -10.347], [-5.761, 1.405, -10.026], [-5.747, -2.03, -10.044], [-9.516, 3.207, -8.522], [-7.772, -0.102, -8.346], [-1.954, 3.343, -8.328], [-3.83, -0.053, -8.302], [-5.787, 3.187, -7.905], [-1.84, 1.05, -7.589], [-0.012, 4.42, -7.477], [-7.749, -2.306, -7.449], [-3.844, 4.391, -7.417], [-5.804, 0.935, -7.395], [-7.693, -2.221, -5.104], [-3.846, 4.442, -5.104], [-5.77, 1.11, -5.104], [0.0, 4.442, -5.104], [-1.923, 1.11, -5.104], [-5.77, -1.11, -4.318], [-1.923, 5.552, -4.318], [-3.846, 2.221, -4.318], [-7.693, 2.221, -4.318], [0.0, 2.221, -4.318], [-5.77, -1.11, -1.963], [-1.923, 5.552, -1.963], [-3.846, 2.221, -1.963], [-7.693, 2.221, -1.963], [0.0, 2.221, -1.963], [-3.846, 0.0, -1.178], [0.0, 6.662, -1.178], [-1.923, 3.331, -1.178], [-5.77, 3.331, -1.178], [-7.693, 0.0, -1.178], [-3.846, 0.0, 1.178], [0.0, 6.662, 1.178], [-1.923, 3.331, 1.178], [-5.77, 3.331, 1.178], [-7.693, 0.0, 1.178], [-1.923, 1.11, 1.963], [-7.693, -2.221, 1.963], [0.0, 4.442, 1.963], [-3.846, 4.442, 1.963], [-5.77, 1.11, 1.963], [-1.923, 1.11, 4.318], [-7.693, -2.221, 4.318], [0.0, 4.442, 4.318], [-3.846, 4.442, 4.318], [-5.77, 1.11, 4.318], [0.0, 2.221, 5.104], [-5.77, -1.11, 5.104], [-7.693, 2.221, 5.104], [-1.923, 5.552, 5.104], [-3.846, 2.221, 5.104], [-9.622, -0.937, 7.398], [-7.647, 2.285, 7.431], [-1.982, 5.612, 7.432], [-5.683, -1.064, 7.53], [-3.942, 2.266, 7.531], [-9.624, -3.223, 7.832], [-2.006, 3.387, 8.293], [-7.622, 0.056, 8.294], [-5.858, 3.428, 8.451], [-3.769, 0.097, 8.454], [-9.623, 1.895, 9.912], [-9.62, -1.565, 9.979], [-2.354, 0.151, 10.513], [-7.275, 3.482, 10.513], [-2.17, 3.471, 10.644], [-7.454, 0.139, 10.645], [-4.822, 0.146, 12.217], [-4.816, 3.477, 12.217], [-2.416, 5.172, 12.339], [-7.221, 1.842, 12.339], [-2.412, 1.79, 12.343], [-7.225, -1.542, 12.344], [-9.624, 0.166, 12.447], [-9.627, -3.184, 12.472], [-4.82, 1.815, 14.487], [-4.82, -1.516, 14.487], [-9.628, 1.816, 14.614], [-9.628, -1.511, 14.614], [-7.192, 3.483, 14.634], [-2.447, 0.151, 14.632], [-7.198, 0.151, 14.634], [-2.441, 3.482, 14.632], [-4.826, 0.155, 16.822], [-9.625, 0.154, 16.841], [-4.822, 3.486, 16.821], [-9.625, -3.176, 16.841], [-2.429, 5.148, 16.827], [-7.214, -1.511, 16.834], [-2.429, 1.82, 16.828], [-7.214, 1.816, 16.833], [-7.222, 0.16, 19.066], [-2.418, 3.488, 19.046], [-7.218, 3.485, 19.063], [-2.422, 0.156, 19.046], [-4.833, -1.509, 19.054], [-9.618, -1.511, 19.06], [-4.83, 1.824, 19.051], [-9.618, 1.816, 19.054]]}, "structure_relaxed_in_r2scan": {"lattice_angstrom": [[0.0, 6.662, 0.0], [-9.616, -3.331, 0.0], [3.276, 3.876, 35.977]], "species": ["Hf", "Hf", "Hf", "Hf", "Os", "Os", "Os", "Os", "Hf", "Hf", "Os", "Os", "Os", "Os", "Hf", "Hf", "Si", "Si", "Si", "Si", "Si", "Hf", "Hf", "Si", "Si", "Si", "Si", "Si", "Si", "Si", "Si", "Si", "Si", "Si", "Si", "Si", "Si", "Si", "Si", "Si", "Si", "Si", "Si", "Si", "Si", "Si", "Si", "Si", "Si", "Si", "Si", "Si", "Si", "Si", "Si", "Si", "Si", "Si", "Si", "Si", "Si", "Si", "Si", "Si", "Si", "Si", "Si", "Si", "Si", "Si", "Si", "Si", "Si", "Si", "Si", "Si", "Si", "Si", "Si", "Si", "Si", "Si", "Si", "Hf", "Hf", "Si", "Si", "Si", "Si", "Hf", "Hf", "Os", "Os", "Os", "Os", "Hf", "Hf", "Os", "Os", "Os", "Os", "Hf", "Hf", "Hf", "Hf", "Hf", "Hf", "Hf", "Hf", "Os", "Os", "Os", "Os", "Hf", "Hf", "Hf", "Hf", "Os", "Os", "Os", "Os"], "cartesian_positions_angstrom": [[-3.247, 2.948, -14.713], [-8.147, 2.956, -14.746], [-8.121, -0.377, -14.732], [-3.26, -0.394, -14.703], [-5.691, 1.269, -14.754], [-5.695, -2.034, -14.754], [-0.882, 1.274, -14.612], [-0.876, 4.617, -14.585], [-5.753, 2.948, -12.62], [-5.724, -0.394, -12.537], [-3.396, 4.545, -12.492], [-3.281, 1.26, -12.469], [-8.046, 1.341, -12.478], [-8.104, -2.08, -12.479], [-0.828, 2.937, -12.285], [-0.857, -0.389, -12.224], [-7.965, -0.348, -10.724], [-3.562, -0.332, -10.705], [-3.655, 2.836, -10.719], [-8.017, 2.972, -10.611], [-1.884, 4.558, -10.352], [-5.775, 1.337, -10.028], [-5.737, -2.076, -10.116], [-9.512, 3.233, -8.535], [-7.779, -0.08, -8.382], [-1.954, 3.394, -8.273], [-3.815, 0.008, -8.303], [-5.783, 3.209, -7.929], [-1.827, 1.076, -7.589], [0.011, 4.446, -7.472], [-7.746, -2.289, -7.45], [-3.86, 4.436, -7.419], [-5.785, 0.943, -7.392], [-7.693, -2.221, -5.104], [-3.846, 4.442, -5.104], [-5.77, 1.11, -5.104], [0.0, 4.442, -5.104], [-1.923, 1.11, -5.104], [-5.77, -1.11, -4.318], [-1.923, 5.552, -4.318], [-3.846, 2.221, -4.318], [-7.693, 2.221, -4.318], [0.0, 2.221, -4.318], [-5.77, -1.11, -1.963], [-1.923, 5.552, -1.963], [-3.846, 2.221, -1.963], [-7.693, 2.221, -1.963], [0.0, 2.221, -1.963], [-3.846, 0.0, -1.178], [0.0, 6.662, -1.178], [-1.923, 3.331, -1.178], [-5.77, 3.331, -1.178], [-7.693, 0.0, -1.178], [-3.846, 0.0, 1.178], [0.0, 6.662, 1.178], [-1.923, 3.331, 1.178], [-5.77, 3.331, 1.178], [-7.693, 0.0, 1.178], [-1.923, 1.11, 1.963], [-7.693, -2.221, 1.963], [0.0, 4.442, 1.963], [-3.846, 4.442, 1.963], [-5.77, 1.11, 1.963], [-1.923, 1.11, 4.318], [-7.693, -2.221, 4.318], [0.0, 4.442, 4.318], [-3.846, 4.442, 4.318], [-5.77, 1.11, 4.318], [0.0, 2.221, 5.104], [-5.77, -1.11, 5.104], [-7.693, 2.221, 5.104], [-1.923, 5.552, 5.104], [-3.846, 2.221, 5.104], [-9.624, -0.936, 7.398], [-7.64, 2.284, 7.433], [-1.987, 5.622, 7.436], [-5.69, -1.069, 7.527], [-3.938, 2.262, 7.526], [-9.62, -3.234, 7.832], [-2.015, 3.375, 8.312], [-7.613, 0.038, 8.316], [-5.845, 3.416, 8.464], [-3.784, 0.085, 8.472], [-9.627, 1.923, 9.953], [-9.616, -1.526, 9.985], [-2.32, 0.171, 10.524], [-7.308, 3.509, 10.525], [-2.246, 3.486, 10.647], [-7.367, 0.156, 10.649], [-4.834, 0.163, 12.139], [-4.801, 3.494, 12.148], [-2.441, 5.194, 12.359], [-7.195, 1.876, 12.356], [-2.439, 1.79, 12.359], [-7.194, -1.534, 12.369], [-9.62, 0.196, 12.43], [-9.621, -3.168, 12.489], [-4.818, 1.828, 14.487], [-4.819, -1.503, 14.485], [-9.626, 1.819, 14.636], [-9.625, -1.484, 14.631], [-7.186, 3.495, 14.625], [-2.451, 0.161, 14.616], [-7.2, 0.164, 14.611], [-2.432, 3.495, 14.607], [-4.827, 0.163, 16.792], [-9.62, 0.162, 16.828], [-4.817, 3.495, 16.791], [-9.624, -3.167, 16.825], [-2.426, 5.16, 16.814], [-7.21, -1.502, 16.832], [-2.427, 1.83, 16.816], [-7.208, 1.826, 16.834], [-7.23, 0.164, 19.072], [-2.414, 3.495, 19.039], [-7.222, 3.489, 19.071], [-2.417, 0.16, 19.042], [-4.83, -1.505, 19.028], [-9.616, -1.508, 19.054], [-4.833, 1.832, 19.03], [-9.621, 1.825, 19.047]]}}, {"contact_face": "(100)", "contact_strains_percent": [2.7, -1.2], "area_angstrom2": 64.1, "formula": "Hf31Os24Si75", "electron_barrier_eV": 0.36, "hole_barrier_eV": 0.76, "interface_energy_J_per_m2": 1.12, "rough_electron_barriers_at_the_semiconductors_upper_and_lower_faces_from_the_field_in_its_middle_eV": [0.45, 0.26], "k_mesh": [4, 4, 1], "largest_force_eV_per_angstrom": 0.115, "relaxation_settled": true, "thickest_mixed_layer_angstrom": 0.4, "contact_atoms": 55, "contact_atoms_over_3.6_angstrom_from_the_semiconductors": 37, "structure_from_the_learned_potential": {"lattice_angstrom": [[0.0, 6.662, 0.0], [-9.616, -3.331, 0.0], [-0.668, 1.238, 38.659]], "species": ["Hf", "Hf", "Hf", "Hf", "Hf", "Hf", "Os", "Os", "Os", "Os", "Os", "Os", "Hf", "Hf", "Hf", "Hf", "Hf", "Hf", "Si", "Si", "Si", "Si", "Si", "Si", "Si", "Si", "Si", "Si", "Si", "Si", "Si", "Si", "Si", "Si", "Si", "Si", "Si", "Si", "Si", "Si", "Si", "Si", "Si", "Si", "Si", "Si", "Si", "Si", "Si", "Si", "Si", "Si", "Si", "Si", "Si", "Si", "Si", "Si", "Si", "Si", "Si", "Si", "Si", "Si", "Si", "Si", "Si", "Si", "Si", "Si", "Si", "Si", "Si", "Si", "Si", "Si", "Si", "Si", "Si", "Si", "Si", "Si", "Si", "Si", "Si", "Si", "Si", "Si", "Hf", "Si", "Si", "Si", "Si", "Si", "Hf", "Hf", "Hf", "Hf", "Hf", "Hf", "Os", "Os", "Os", "Os", "Os", "Os", "Hf", "Hf", "Hf", "Hf", "Hf", "Hf", "Os", "Os", "Os", "Os", "Os", "Os", "Hf", "Hf", "Hf", "Hf", "Hf", "Hf", "Os", "Os", "Os", "Os", "Os", "Os"], "cartesian_positions_angstrom": [[-0.949, 3.624, -16.753], [-0.949, 0.293, -16.753], [-4.158, 3.615, -16.739], [-7.355, 3.615, -16.73], [-4.157, 0.277, -16.717], [-7.356, 0.277, -16.709], [-2.574, 5.287, -15.108], [-8.944, -1.374, -15.103], [-5.758, -1.391, -15.077], [-8.978, 1.959, -15.062], [-2.541, 1.958, -15.067], [-5.759, 1.934, -15.014], [-0.994, 3.668, -13.53], [-0.914, 0.337, -13.529], [-4.179, 3.545, -13.492], [-7.345, 3.546, -13.482], [-4.117, 0.259, -13.4], [-7.407, 0.261, -13.396], [-5.762, -1.179, -11.551], [-9.537, -1.145, -11.482], [-1.982, 5.513, -11.48], [-3.835, 2.081, -11.266], [-7.67, 2.078, -11.257], [-1.897, 3.267, -10.645], [0.001, 6.6, -10.654], [-5.753, 3.272, -10.621], [-3.883, -0.125, -10.514], [-7.633, -0.127, -10.511], [-1.9, 3.358, -8.273], [-0.008, 0.025, -8.279], [-5.764, 3.366, -8.257], [-3.847, -0.009, -8.188], [-7.676, -0.008, -8.186], [-9.61, 1.136, -7.475], [-1.915, 1.136, -7.475], [-5.761, 1.14, -7.464], [-3.832, 4.433, -7.453], [-7.695, -2.228, -7.454], [-7.693, -2.221, -5.104], [-3.846, 4.442, -5.104], [-5.77, 1.11, -5.104], [0.0, 4.442, -5.104], [-1.923, 1.11, -5.104], [-5.77, -1.11, -4.318], [-1.923, 5.552, -4.318], [-3.846, 2.221, -4.318], [-7.693, 2.221, -4.318], [0.0, 2.221, -4.318], [-5.77, -1.11, -1.963], [-1.923, 5.552, -1.963], [-3.846, 2.221, -1.963], [-7.693, 2.221, -1.963], [0.0, 2.221, -1.963], [-3.846, 0.0, -1.178], [0.0, 6.662, -1.178], [-1.923, 3.331, -1.178], [-5.77, 3.331, -1.178], [-7.693, 0.0, -1.178], [-3.846, 0.0, 1.178], [0.0, 6.662, 1.178], [-1.923, 3.331, 1.178], [-5.77, 3.331, 1.178], [-7.693, 0.0, 1.178], [-1.923, 1.11, 1.963], [-7.693, -2.221, 1.963], [0.0, 4.442, 1.963], [-3.846, 4.442, 1.963], [-5.77, 1.11, 1.963], [-1.923, 1.11, 4.318], [-7.693, -2.221, 4.318], [0.0, 4.442, 4.318], [-3.846, 4.442, 4.318], [-5.77, 1.11, 4.318], [0.0, 2.221, 5.104], [-5.77, -1.11, 5.104], [-7.693, 2.221, 5.104], [-1.923, 5.552, 5.104], [-3.846, 2.221, 5.104], [-7.703, 2.214, 7.427], [-1.929, 5.543, 7.428], [-5.725, -1.153, 7.497], [-3.908, 2.176, 7.496], [-0.01, 2.208, 7.472], [-9.625, 3.302, 8.209], [-7.617, 0.019, 8.266], [-2.019, 3.348, 8.268], [-5.853, 3.302, 8.328], [-3.78, -0.031, 8.329], [-9.624, -0.334, 10.213], [-9.621, 3.268, 10.562], [-6.818, -0.134, 10.618], [-2.813, 3.189, 10.617], [-6.504, 3.212, 10.639], [-3.127, -0.116, 10.638], [-4.829, 1.526, 12.082], [-4.807, 4.856, 12.077], [-1.597, 1.482, 12.296], [-8.033, -1.849, 12.296], [-1.57, 4.903, 12.271], [-8.066, 1.572, 12.275], [-3.232, 3.194, 13.812], [-6.402, -0.136, 13.814], [-3.233, -0.15, 13.826], [-6.401, 3.182, 13.828], [-9.625, -0.14, 13.854], [-9.625, 3.19, 13.934], [-4.818, 1.522, 15.434], [-4.818, 4.853, 15.432], [-1.621, 1.53, 15.495], [-8.013, -1.801, 15.498], [-1.62, 4.85, 15.491], [-8.015, 1.518, 15.495], [-9.626, -0.143, 17.092], [-3.223, 3.188, 17.073], [-6.413, 3.186, 17.077], [-9.626, 3.188, 17.1], [-3.225, -0.144, 17.07], [-6.415, -0.144, 17.076], [-1.615, 4.857, 18.699], [-4.82, 4.852, 18.688], [-8.023, -1.81, 18.709], [-1.616, 1.524, 18.7], [-4.821, 1.523, 18.692], [-8.022, 1.524, 18.712], [-9.624, -0.141, 20.325], [-3.222, 3.187, 20.324], [-6.422, 3.18, 20.339], [-9.626, 3.188, 20.336], [-3.224, -0.141, 20.317], [-6.421, -0.144, 20.329]]}, "structure_relaxed_in_r2scan": {"lattice_angstrom": [[0.0, 6.662, 0.0], [-9.616, -3.331, 0.0], [-0.656, 1.322, 38.755]], "species": ["Hf", "Hf", "Hf", "Hf", "Hf", "Hf", "Os", "Os", "Os", "Os", "Os", "Os", "Hf", "Hf", "Hf", "Hf", "Hf", "Hf", "Si", "Si", "Si", "Si", "Si", "Si", "Si", "Si", "Si", "Si", "Si", "Si", "Si", "Si", "Si", "Si", "Si", "Si", "Si", "Si", "Si", "Si", "Si", "Si", "Si", "Si", "Si", "Si", "Si", "Si", "Si", "Si", "Si", "Si", "Si", "Si", "Si", "Si", "Si", "Si", "Si", "Si", "Si", "Si", "Si", "Si", "Si", "Si", "Si", "Si", "Si", "Si", "Si", "Si", "Si", "Si", "Si", "Si", "Si", "Si", "Si", "Si", "Si", "Si", "Si", "Si", "Si", "Si", "Si", "Si", "Hf", "Si", "Si", "Si", "Si", "Si", "Hf", "Hf", "Hf", "Hf", "Hf", "Hf", "Os", "Os", "Os", "Os", "Os", "Os", "Hf", "Hf", "Hf", "Hf", "Hf", "Hf", "Os", "Os", "Os", "Os", "Os", "Os", "Hf", "Hf", "Hf", "Hf", "Hf", "Hf", "Os", "Os", "Os", "Os", "Os", "Os"], "cartesian_positions_angstrom": [[-0.959, 3.539, -16.82], [-0.95, 0.207, -16.816], [-4.166, 3.537, -16.83], [-7.36, 3.536, -16.823], [-4.161, 0.201, -16.796], [-7.363, 0.202, -16.789], [-2.587, 5.198, -15.195], [-8.94, -1.469, -15.196], [-5.763, -1.474, -15.201], [-8.984, 1.872, -15.159], [-2.541, 1.873, -15.163], [-5.762, 1.861, -15.156], [-1.027, 3.618, -13.601], [-0.877, 0.291, -13.596], [-4.209, 3.489, -13.629], [-7.313, 3.498, -13.619], [-4.138, 0.179, -13.474], [-7.406, 0.183, -13.457], [-5.765, -1.104, -11.524], [-9.604, -1.113, -11.474], [-1.922, 5.543, -11.469], [-3.849, 2.138, -11.317], [-7.67, 2.136, -11.308], [-1.914, 3.299, -10.592], [0.011, 6.628, -10.597], [-5.76, 3.305, -10.59], [-3.846, -0.09, -10.54], [-7.672, -0.091, -10.536], [-1.926, 3.373, -8.239], [0.004, 0.042, -8.242], [-5.768, 3.383, -8.238], [-3.843, 0.013, -8.205], [-7.694, 0.013, -8.204], [-9.618, 1.143, -7.465], [-1.919, 1.143, -7.464], [-5.768, 1.146, -7.469], [-3.846, 4.458, -7.443], [-7.691, -2.206, -7.444], [-7.693, -2.221, -5.104], [-3.846, 4.442, -5.104], [-5.77, 1.11, -5.104], [0.0, 4.442, -5.104], [-1.923, 1.11, -5.104], [-5.77, -1.11, -4.318], [-1.923, 5.552, -4.318], [-3.846, 2.221, -4.318], [-7.693, 2.221, -4.318], [0.0, 2.221, -4.318], [-5.77, -1.11, -1.963], [-1.923, 5.552, -1.963], [-3.846, 2.221, -1.963], [-7.693, 2.221, -1.963], [0.0, 2.221, -1.963], [-3.846, 0.0, -1.178], [0.0, 6.662, -1.178], [-1.923, 3.331, -1.178], [-5.77, 3.331, -1.178], [-7.693, 0.0, -1.178], [-3.846, 0.0, 1.178], [0.0, 6.662, 1.178], [-1.923, 3.331, 1.178], [-5.77, 3.331, 1.178], [-7.693, 0.0, 1.178], [-1.923, 1.11, 1.963], [-7.693, -2.221, 1.963], [0.0, 4.442, 1.963], [-3.846, 4.442, 1.963], [-5.77, 1.11, 1.963], [-1.923, 1.11, 4.318], [-7.693, -2.221, 4.318], [0.0, 4.442, 4.318], [-3.846, 4.442, 4.318], [-5.77, 1.11, 4.318], [0.0, 2.221, 5.104], [-5.77, -1.11, 5.104], [-7.693, 2.221, 5.104], [-1.923, 5.552, 5.104], [-3.846, 2.221, 5.104], [-7.709, 2.209, 7.425], [-1.911, 5.545, 7.424], [-5.713, -1.153, 7.485], [-3.909, 2.179, 7.485], [-0.006, 2.198, 7.484], [-9.617, 3.299, 8.248], [-7.591, 0.005, 8.289], [-2.032, 3.343, 8.293], [-5.86, 3.296, 8.314], [-3.761, -0.034, 8.313], [-9.617, -0.253, 10.252], [-9.621, 3.253, 10.602], [-6.778, -0.122, 10.622], [-2.85, 3.22, 10.624], [-6.441, 3.227, 10.633], [-3.184, -0.089, 10.632], [-4.827, 1.544, 12.14], [-4.8, 4.876, 12.133], [-1.612, 1.505, 12.298], [-8.017, -1.828, 12.297], [-1.585, 4.925, 12.282], [-8.035, 1.593, 12.28], [-3.222, 3.201, 13.846], [-6.406, -0.13, 13.846], [-3.24, -0.139, 13.875], [-6.389, 3.195, 13.875], [-9.622, -0.127, 13.865], [-9.622, 3.198, 13.919], [-4.815, 1.531, 15.457], [-4.816, 4.862, 15.455], [-1.616, 1.538, 15.499], [-8.014, -1.793, 15.499], [-1.616, 4.857, 15.498], [-8.013, 1.526, 15.5], [-9.622, -0.134, 17.098], [-3.215, 3.198, 17.094], [-6.415, 3.2, 17.094], [-9.623, 3.198, 17.104], [-3.216, -0.134, 17.093], [-6.415, -0.134, 17.093], [-1.611, 4.865, 18.716], [-4.816, 4.862, 18.702], [-8.019, -1.8, 18.716], [-1.61, 1.533, 18.716], [-4.816, 1.533, 18.708], [-8.021, 1.533, 18.722], [-9.624, -0.129, 20.326], [-3.216, 3.194, 20.33], [-6.417, 3.186, 20.33], [-9.623, 3.194, 20.335], [-3.215, -0.129, 20.323], [-6.417, -0.13, 20.321]]}}, {"contact_face": "(111)", "contact_strains_percent": [-3.2, -3.2], "area_angstrom2": 51.3, "formula": "Hf20Os18Si59", "electron_barrier_eV": 0.26, "hole_barrier_eV": 0.86, "interface_energy_J_per_m2": 0.95, "rough_electron_barriers_at_the_semiconductors_upper_and_lower_faces_from_the_field_in_its_middle_eV": [0.13, 0.38], "depth_of_the_deepest_atom_whose_bonding_differs_from_the_bulks_angstrom": 4.0, "k_mesh": [4, 4, 1], "largest_force_eV_per_angstrom": 0.081, "relaxation_settled": true, "thickest_mixed_layer_angstrom": 2.3, "contact_atoms": 38, "contact_atoms_over_3.6_angstrom_from_the_semiconductors": 21, "structure_from_the_learned_potential": {"lattice_angstrom": [[7.693, 0.0, 0.0], [-3.846, 6.662, 0.0], [-3.51, -0.227, 34.981]], "species": ["Hf", "Hf", "Hf", "Os", "Os", "Os", "Hf", "Hf", "Hf", "Os", "Si", "Si", "Si", "Si", "Si", "Si", "Si", "Si", "Si", "Si", "Si", "Si", "Si", "Si", "Si", "Si", "Si", "Si", "Si", "Si", "Si", "Si", "Si", "Si", "Si", "Si", "Si", "Si", "Si", "Si", "Si", "Si", "Si", "Si", "Si", "Si", "Si", "Si", "Si", "Si", "Si", "Si", "Si", "Si", "Si", "Si", "Si", "Si", "Si", "Si", "Si", "Hf", "Hf", "Si", "Si", "Si", "Si", "Si", "Si", "Si", "Si", "Os", "Os", "Hf", "Hf", "Hf", "Os", "Os", "Os", "Hf", "Hf", "Hf", "Os", "Os", "Os", "Hf", "Hf", "Hf", "Os", "Os", "Os", "Hf", "Hf", "Hf", "Os", "Os", "Os"], "cartesian_positions_angstrom": [[0.013, 6.658, -13.568], [0.012, 2.218, -13.547], [3.86, 4.438, -13.501], [-1.241, 4.504, -12.61], [2.507, 6.652, -12.61], [2.618, 2.16, -12.611], [5.304, 2.364, -11.445], [1.089, 0.068, -11.444], [1.339, 4.224, -11.44], [0.012, 6.662, -10.735], [-1.302, 4.688, -10.247], [2.381, 6.5, -10.247], [2.818, 2.134, -10.248], [-1.914, 3.384, -8.329], [3.805, 6.638, -8.326], [1.972, 3.302, -8.331], [0.004, 6.662, -8.263], [0.037, 4.429, -7.463], [5.77, 1.144, -7.464], [1.902, 1.09, -7.464], [3.851, 4.44, -7.463], [1.923, 1.11, -5.104], [0.0, 4.442, -5.104], [5.77, 1.11, -5.104], [3.846, 4.442, -5.104], [3.846, 2.221, -4.318], [1.923, 5.552, -4.318], [0.0, 2.221, -4.318], [-1.923, 5.552, -4.318], [3.846, 2.221, -1.963], [1.923, 5.552, -1.963], [0.0, 2.221, -1.963], [-1.923, 5.552, -1.963], [-1.923, 3.331, -1.178], [-3.846, 6.662, -1.178], [1.923, 3.331, -1.178], [0.0, 6.662, -1.178], [-1.923, 3.331, 1.178], [-3.846, 6.662, 1.178], [1.923, 3.331, 1.178], [0.0, 6.662, 1.178], [0.0, 4.442, 1.963], [1.923, 1.11, 1.963], [3.846, 4.442, 1.963], [5.77, 1.11, 1.963], [0.0, 4.442, 4.318], [1.923, 1.11, 4.318], [3.846, 4.442, 4.318], [5.77, 1.11, 4.318], [1.923, 5.552, 5.104], [3.846, 2.221, 5.104], [-1.923, 5.552, 5.104], [0.0, 2.221, 5.104], [1.928, 5.537, 7.444], [3.901, 2.212, 7.458], [-1.929, 5.55, 7.456], [-0.024, 2.245, 7.46], [1.958, 3.281, 8.195], [3.852, 0.007, 8.316], [-1.927, 3.339, 8.335], [-0.012, 0.038, 8.357], [1.875, 5.534, 10.154], [-1.892, 5.653, 10.224], [1.598, 2.874, 10.476], [-0.169, 1.138, 10.651], [5.56, 2.689, 10.694], [3.887, 0.881, 10.737], [-0.128, 4.196, 11.512], [1.954, 1.525, 12.309], [4.871, 4.272, 12.38], [5.592, 0.186, 12.373], [-3.587, 6.501, 12.681], [4.216, 2.048, 12.985], [2.151, 4.183, 13.118], [-0.762, 6.034, 13.5], [-0.746, 2.358, 13.552], [1.669, 1.916, 14.678], [1.662, 6.47, 14.702], [-2.311, 4.222, 14.744], [-3.509, 6.428, 15.602], [4.185, 1.986, 15.664], [0.379, 4.215, 15.718], [-0.926, 1.996, 16.587], [2.908, 4.21, 16.624], [-0.932, 6.418, 16.59], [1.639, 6.436, 17.584], [1.635, 1.978, 17.575], [-2.222, 4.215, 17.588], [0.348, 4.208, 18.569], [-3.497, 6.432, 18.544], [4.196, 1.986, 18.563], [-0.929, 1.994, 19.506], [2.909, 4.21, 19.506], [-0.93, 6.427, 19.507], [1.622, 6.429, 20.517], [1.634, 1.997, 20.516], [-2.21, 4.203, 20.518]]}, "structure_relaxed_in_r2scan": {"lattice_angstrom": [[7.693, 0.0, 0.0], [-3.846, 6.662, 0.0], [-3.473, -0.253, 35.067]], "species": ["Hf", "Hf", "Hf", "Os", "Os", "Os", "Hf", "Hf", "Hf", "Os", "Si", "Si", "Si", "Si", "Si", "Si", "Si", "Si", "Si", "Si", "Si", "Si", "Si", "Si", "Si", "Si", "Si", "Si", "Si", "Si", "Si", "Si", "Si", "Si", "Si", "Si", "Si", "Si", "Si", "Si", "Si", "Si", "Si", "Si", "Si", "Si", "Si", "Si", "Si", "Si", "Si", "Si", "Si", "Si", "Si", "Si", "Si", "Si", "Si", "Si", "Si", "Hf", "Hf", "Si", "Si", "Si", "Si", "Si", "Si", "Si", "Si", "Os", "Os", "Hf", "Hf", "Hf", "Os", "Os", "Os", "Hf", "Hf", "Hf", "Os", "Os", "Os", "Hf", "Hf", "Hf", "Os", "Os", "Os", "Hf", "Hf", "Hf", "Os", "Os", "Os"], "cartesian_positions_angstrom": [[0.033, 6.689, -13.623], [0.028, 2.249, -13.56], [3.88, 4.465, -13.548], [-1.228, 4.514, -12.656], [2.549, 6.687, -12.653], [2.622, 2.205, -12.65], [5.259, 2.385, -11.481], [1.155, 0.042, -11.516], [1.387, 4.32, -11.507], [0.028, 6.687, -10.731], [-1.179, 4.636, -10.312], [2.418, 6.672, -10.303], [2.737, 2.126, -10.301], [-1.917, 3.366, -8.381], [3.79, 6.63, -8.326], [1.966, 3.278, -8.331], [0.011, 6.661, -8.295], [0.021, 4.436, -7.473], [5.756, 1.138, -7.454], [1.91, 1.07, -7.465], [3.85, 4.425, -7.476], [1.923, 1.11, -5.104], [0.0, 4.442, -5.104], [5.77, 1.11, -5.104], [3.846, 4.442, -5.104], [3.846, 2.221, -4.318], [1.923, 5.552, -4.318], [0.0, 2.221, -4.318], [-1.923, 5.552, -4.318], [3.846, 2.221, -1.963], [1.923, 5.552, -1.963], [0.0, 2.221, -1.963], [-1.923, 5.552, -1.963], [-1.923, 3.331, -1.178], [-3.846, 6.662, -1.178], [1.923, 3.331, -1.178], [0.0, 6.662, -1.178], [-1.923, 3.331, 1.178], [-3.846, 6.662, 1.178], [1.923, 3.331, 1.178], [0.0, 6.662, 1.178], [0.0, 4.442, 1.963], [1.923, 1.11, 1.963], [3.846, 4.442, 1.963], [5.77, 1.11, 1.963], [0.0, 4.442, 4.318], [1.923, 1.11, 4.318], [3.846, 4.442, 4.318], [5.77, 1.11, 4.318], [1.923, 5.552, 5.104], [3.846, 2.221, 5.104], [-1.923, 5.552, 5.104], [0.0, 2.221, 5.104], [1.858, 5.56, 7.426], [3.854, 2.203, 7.477], [-2.006, 5.54, 7.433], [-0.052, 2.233, 7.465], [1.908, 3.306, 8.181], [3.744, -0.028, 8.308], [-1.962, 3.346, 8.349], [-0.064, 0.027, 8.404], [1.733, 5.568, 10.145], [-1.884, 5.655, 10.252], [1.624, 2.91, 10.497], [-0.148, 1.152, 10.682], [5.566, 2.705, 10.763], [3.878, 0.922, 10.783], [-0.124, 4.191, 11.573], [2.012, 1.569, 12.359], [4.885, 4.316, 12.422], [5.627, 0.173, 12.411], [-3.52, 6.558, 12.741], [4.293, 2.076, 13.028], [2.206, 4.197, 13.114], [-0.718, 6.064, 13.543], [-0.707, 2.34, 13.625], [1.723, 1.951, 14.751], [1.708, 6.468, 14.773], [-2.191, 4.226, 14.809], [-3.446, 6.421, 15.64], [4.24, 2.004, 15.708], [0.458, 4.226, 15.751], [-0.863, 1.999, 16.66], [2.979, 4.221, 16.705], [-0.871, 6.43, 16.67], [1.698, 6.443, 17.631], [1.694, 1.985, 17.623], [-2.16, 4.219, 17.637], [0.404, 4.216, 18.62], [-3.439, 6.44, 18.597], [4.257, 1.991, 18.618], [-0.872, 2.001, 19.547], [2.964, 4.211, 19.545], [-0.871, 6.435, 19.546], [1.679, 6.436, 20.552], [1.689, 1.996, 20.549], [-2.154, 4.206, 20.552]]}}], "notes_on_the_results": {"notes": ["in 1 of its 4 cells the two crystals have mixed, so the interface isn't abrupt: the barrier there is that of the mixed layer found, and not of the contact's own crystal and face, and the interface energy includes the heat of that reaction, as far as this thin cell and short search let it go", "the search could add or remove atoms at the chemical potentials given, as if from a reservoir, and the interface energy includes what that gained; had the two crystals been their only source, with pure elements left over, the same cells would give 1.35 J/m², or less if those elements reacted in turn"]}, "run_times": ["structure search with the learned potential PET-MAD, 7 runs (97 to 184 atoms): 521 to 1,522 s each on 16 vCPUs (AMD EPYC).", "r²SCAN relaxation in our DFT code, 4 runs (97 to 184 atoms): 96 to 390 s each on 16 vCPUs (AMD EPYC, Intel Xeon).", "r²SCAN single point in our DFT code (184 atoms): 668 s on 16 vCPUs (AMD EPYC).", "r²SCAN single point in our DFT code, 3 runs (97 to 130 atoms): 70 to 159 s each on 16 vCPUs (AMD EPYC)."]}